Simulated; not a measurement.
{"formula": "Sr3SeS2", "space_group": "P-3m1", "property": "band gap", "method": {"name": "HSE06, without phonons or spin–orbit coupling, but for the values that name the coupling", "program": "dft", "known_error": "In our tests on 150 semiconductors to which it gave 1 to 4 eV, HSE06 missed the measured gap by 0.3 eV on average, and was up to about 1 eV too narrow in ionic ones."}, "notes": ["In our tests on 16 gaps under 4 eV, HSE06 with the coupling was 0.2 eV narrower than measured on average, and it can be 1 eV narrower in an ionic crystal."], "values": {"band_gap_eV": 3.2, "gap_type": "indirect", "valence_top_at": "Γ", "conduction_bottom_at": "M", "least_direct_gap_eV": 3.74, "least_direct_gap_at": "M", "band_gap_with_spin_orbit_eV": 3.1}, "structure": {"cell": {"a": 4.306, "c": 10.556}, "sites": [["Sr", "1a", 0, 0, 0], ["Sr", "2d", "1/3", "2/3", 0.3259], ["Se", "1b", 0, 0, 0.5], ["S", "2d", "1/3", "2/3", 0.837]], "relaxed_in": "r²SCAN+rVV10", "starting_structure": "a calculated one from the Open Quantum Materials Database"}, "ground_state": {"method": "r²SCAN+rVV10", "program": "dft", "energy_above_hull_meV_per_atom": 5, "band_gap_eV": 2.66, "magnetic_order": "none"}, "notes_on_the_results": {"notes": ["The gap with spin–orbit coupling is HSE06's, less the 0.10 eV that the coupling takes from the gap in r²SCAN on this structure."]}, "run_times": {"this_property": ["HSE06 single point with band energies (6 atoms, 81 k-points, bands at 2 k-points): 14 s on 16 vCPUs (AMD EPYC).", "r²SCAN single point, 2 runs (6 atoms): 6 s (81 k-points) and 8 s (243 k-points) on 4 vCPUs (AMD EPYC).", "r²SCAN single point with band energies, 2 runs (6 atoms, 81 k-points): 6 s (bands at 11 k-points) and 9 s (bands at 58 k-points) on 4 vCPUs (AMD EPYC).", "r²SCAN+SOC single point with band energies (6 atoms, 81 k-points, with a search for the band edges over many further k-points): 7 s on 16 vCPUs (AMD EPYC).", "Together these used 7.5 vCPU-minutes.", "Of these, the runs added for a study of the band edges with spin–orbit coupling (methods run: r²SCAN, r²SCAN+SOC) used 3.8 vCPU-minutes.", "A calculation may also rest on runs that weren't added for it."]}}